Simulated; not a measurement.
{"formula": "Li6TeS2", "space_group": "I4/mmm", "property": "electric field gradients and quadrupole couplings", "method": {"name": "r²SCAN", "program": "dft", "known_error": "In our tests on 74 crystals, 83 quadrupole couplings of various elements lay typically 10% from the measured ones, and within 25% four times in five, though small ones can be far off."}, "notes": ["The gradients are for atoms at rest. Vzz is the tensor's principal value of largest size. A coupling is the size of eQVzz/h, for the isotope's tabulated quadrupole moment Q (Stone, IAEA, INDC(NDS)-0833, 2021). A site's number counts its element's sites in the structure's order.", "Spin–orbit coupling is left out, which can move the gradients at and beside Te. In our tests it moved some heavy elements' by next to nothing, and Bi's in Bi₂Se₃ by over half.", "The remaining notes are on the crystal's structure and ground state.", "The gap in r²SCAN is typically 20 to 30% too narrow, by our tests."], "structure": {"cell": {"a": 4.199, "c": 18.11}, "sites": [["Li", "4d", 0, 0.5, 0.25], ["Li", "8g", 0, 0.5, 0.095], ["Te", "2a", 0, 0, 0], ["S", "4e", 0, 0, 0.3271]], "relaxed_in": "r²SCAN", "starting_structure": "a calculated one from the Alexandria database"}, "values": {"sites": {"Li1": {"Vzz_1e21_V_per_m2": 0.045, "asymmetry": 0.0, "Vzz_axis": "along c (towards a neighbouring Li)", "isotope": "7Li", "quadrupole_coupling_size_MHz": 0.044, "highest_NQR_line_MHz": 0.022}, "Li2": {"Vzz_1e21_V_per_m2": 0.045, "asymmetry": 0.58, "Vzz_axis": "at right angles to c", "isotope": "7Li", "quadrupole_coupling_size_MHz": 0.043, "highest_NQR_line_MHz": 0.023}, "Te": {"Vzz_1e21_V_per_m2": 11.4, "asymmetry": 0.0}, "S": {"Vzz_1e21_V_per_m2": -1.16, "asymmetry": 0.0, "isotope": "33S", "quadrupole_coupling_size_MHz": 1.94, "highest_NQR_line_MHz": 0.971}}}, "ground_state": {"method": "r²SCAN", "program": "dft", "energy_above_hull_meV_per_atom": 38, "magnetic_order": "none"}, "run_times": {"this_property": ["r²SCAN single point with electric field gradients (9 atoms, 243 k-points): 6 s on 4 vCPUs (Intel Xeon)."]}}